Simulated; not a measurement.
{"fragment": "cyclo[CH(SiI3)CHCHCHCH]", "formula": "SiC5H5I3", "face": "ZrSi₂(021)", "about": "Part of a network of reactions for the thermal atomic layer deposition of ZrSi2 on itself. The slab was cut from the crystal at rev-vdW-DF2's lattice (a = 3.698, b = 14.789, c = 3.674 Å), and is 8.9 Å thick, with its lowest 56% of atoms held and Si outermost. In rev-vdW-DF2 it had the lowest surface energy, by only 2.8%, of 36 endings of 9 low-index faces that aren't polar, each in its smallest cell, at chemical potentials midway between those of the film's equilibria with its two neighbouring solids. In rev-vdW-DF2's tests of this slab with Cl, CO and an adatom, a finer k-mesh than the energies' moved an energy of adsorption by up to 0.02 eV (1.3%), a wider cell (where the site was the same) by 0.03 eV (2.3%), and more held layers by 0.10 eV (7.1%), where the percentages are of those energies' mean size. By rev-vdW-DF2's static energies this ending would take up more Si even at the film's Si-poor limit, so a lone fragment here binds to a face that would probably be partly covered.", "method": "Plane-wave PAW DFT. rev-vdW-DF2 made the structures and vibrations, from starts that learned potentials proposed, and r²SCAN+rVV10, optB88-vdW and RPBE are single points on those structures. optB88-vdW is close kin to rev-vdW-DF2, so their agreement shows little, and RPBE has no dispersion, so it binds large fragments too weakly. A star marks what is adsorbed. Each fragment is alone in its cell on a clean face, where a film that grows is crowded and rough. Energies are electronic, with no zero-point energy unless they say so. The slab is Zr18Si36, with its lowest 30 atoms held, in a cell of 0.92 nm² by 27.5 Å, with a dipole correction. Its k-mesh is 2×2 shifted for structures and 3×3 for energies, which are extrapolated from a Gaussian smearing of 0.2 eV. Each energy had a search for lower electronic states. rev-vdW-DF2's also tested for a magnet, and the other methods have spin only where it found one. Free molecules and solids were relaxed in rev-vdW-DF2 too, in cells and meshes of their own, and each method has one cutoff for them and the slab. Atoms count as bonded within 1.22 times the sum of their covalent radii plus 0.1 Å, and hollows of different stacking aren't told apart. Wavenumbers are with the slab held still, so by the reduced mass the stretch of a bond to one of its atoms is too low, by up to about half where that atom is much the lighter.", "search": "The learned potential PET-MAD relaxed 112 starts, which were made by bringing the free molecule down onto the face, so a form that lies behind a barrier isn't among them. It then tried 96 changes to the lowest. Another learned potential relaxed 144 more starts. DFT relaxed 2 of the proposed structures.", "known_errors": ["Against 9 binding energies of H, O and small molecules on Ru, Rh and Ir, derived from measurements, the mean absolute error was 0.33 eV (29% of the mean size) in rev-vdW-DF2, 0.49 (43%) in r²SCAN+rVV10, 0.33 (29%) in optB88-vdW and 0.29 (25%) in RPBE. In rev-vdW-DF2, all of them were too strong. RPBE's error is mostly that of NH₃ and two alkanes, which it binds too weakly or not at all. In rev-vdW-DF2, 7 differences between them of over 0.2 eV (0.61 on average) were 25% off, and 100% had the right sign. So rev-vdW-DF2 missed our pass mark (0.2 eV and 25%, with differences under 50% off and 85% right in sign). Trends between faces are barely tested. No measured case had a halogen, a precursor or a large ligand, or was on Mo or a compound.", "A random 75 early fragments were searched again, about three times as hard and from another seed. In rev-vdW-DF2 that found a state over 0.1 eV lower (3% of a mean formation energy) in 6 of them, by at most 0.8 eV. The larger ones among them had had about 50 to 65 starts on PET-MAD, where later ones have 112."], "adsorption_energy_eV": {"reaction": "cyclo[CH(SiI3)CHCHCHCH](g) → cyclo[CH(SiI3)CHCHCHCH]*", "rev-vdW-DF2": -1.7, "r²SCAN+rVV10": -1.87, "optB88-vdW": -1.75, "RPBE": 0.05, "range": "1.92 eV, 143% of their mean size (0.17 eV without RPBE)", "signs": "differ, but only by RPBE's"}, "formation_energy_eV": {"reaction": "3 HI(g) + SiH4(g) + 5 CH4(g) → cyclo[CH(SiI3)CHCHCHCH]* + 11 H2(g)", "rev-vdW-DF2": 2.11, "r²SCAN+rVV10": 2.62, "optB88-vdW": 1.97, "RPBE": 4.92, "range": "2.95 eV, 102% of their mean size (0.65 eV without RPBE)", "signs": "agree"}, "desorption": {"about": "Whole, by detailed balance with an ideal gas, assuming that every collision sticks with no barrier, on 15 sites a nm². It may react sooner. The adsorbate's atoms vibrate harmonically on a rigid slab, with imaginary modes and those under 50 cm⁻¹ raised to that, which understates the entropy of what is loosely bound.", "°C": [200, 300, 400], "rev-vdW-DF2_zero_point_change_on_adsorbing_eV": -0.01, "free_energy_of_adsorption_at_10_Pa_eV": {"rev-vdW-DF2": [-0.14, 0.19, 0.51], "r²SCAN+rVV10": [-0.31, 0.02, 0.34], "optB88-vdW": [-0.19, 0.14, 0.46]}, "log10_rate_constant_per_s": {"rev-vdW-DF2": [2.1, 5.2, 7.3], "r²SCAN+rVV10": [0.3, 3.7, 6.0], "optB88-vdW": [1.6, 4.8, 6.9], "range": [1.8, 1.5, 1.3]}, "unbound_at_this_structure_or_too_weakly_bound_for_a_rate_in": ["RPBE"]}, "in_rev-vdW-DF2": {"bonded": "C to 1 Si (×2)", "bonds_to_the_slab_Å": {"C7–Si(s)": [2.0], "C13–Si(s)": [2.0]}, "own_bonds_Å": {"I1–Si2": 2.47, "Si2–I3": 2.47, "Si2–I4": 2.46, "Si2–C5": 1.91, "C5–C7": 1.56, "C7–C9": 1.49, "C9–C11": 1.36, "C5–C13": 1.56, "C11–C13": 1.49}, "bader_charge_e": -1.18, "bader_charges_e": {"I1": -0.45, "Si2": 1.93, "I3": -0.45, "I4": -0.45, "C5": -0.63, "C7": -0.52, "C9": -0.1, "C11": -0.1, "C13": -0.52}, "work_function_eV": {"clean": 4.95, "with_it": 4.43}, "largest_move_of_a_slab_atom_Å": 0.19, "wavenumbers_cm-1": "12 16 16 42 45 46 74 79 123 129 158 197 234 300 352 384 398 518 624 708 727 758 764 867 874 893 977 989 1019 1051 1057 1098 1153 1186 1234 1291 1508 2727 2943 2945 3000 3016", "structure_Å": "I1 0.00 0.00 3.71; Si2 -2.29 -0.90 3.46; I3 -2.25 -3.36 3.72; I4 -3.77 0.10 5.14; C5 -2.85 -0.53 1.67; H6 -2.04 -1.07 1.12; C7 -4.28 -1.06 1.36; H8 -4.60 -1.90 2.00; C9 -5.11 0.17 1.49; H10 -6.20 0.15 1.59; C11 -4.35 1.30 1.48; H12 -4.74 2.32 1.59; C13 -2.90 1.00 1.36; H14 -2.25 1.62 1.99; Si(s) -4.37 -1.71 -0.52; Si(s) -2.33 1.32 -0.53"}, "run_times": ["a search for a fragment's poses with the learned potential PET-MAD (68 atoms): 666 s on 16 vCPUs (AMD EPYC).", "relaxations with a learned potential, and not DFT (68 atoms): 22 s on one shared H100.", "rev-vdW-DF2 relaxation of a slab, 3 runs (54 to 68 atoms): 18 to 105 s each on 16 vCPUs (AMD EPYC, Intel Xeon).", "rev-vdW-DF2 single point on a slab, with a search for lower electronic states, 3 runs (54 to 68 atoms): 10 to 481 s each on 16 vCPUs (AMD EPYC, Intel Xeon).", "r²SCAN+rVV10 single point on a slab, with a search for lower electronic states, 2 runs (54 to 68 atoms): 153 to 227 s each on 16 vCPUs (Intel Xeon).", "optB88-vdW single point on a slab, with a search for lower electronic states, 2 runs (54 to 68 atoms): 26 to 75 s each on 16 vCPUs (AMD EPYC, Intel Xeon).", "RPBE single point on a slab, with a search for lower electronic states, 2 runs (54 to 68 atoms): 36 to 42 s each on 16 vCPUs (Intel Xeon).", "rev-vdW-DF2 force constants of an adsorbate by finite differences in the DFT code, 3 runs (68 atoms): 178 to 1,149 s each on 16 vCPUs (AMD EPYC, Intel Xeon)."]}